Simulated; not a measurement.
{"title": "C (second layer) + Ge (top layer) → C (top layer) + Ge (second layer), on H-covered Ge(001)-2×1", "sort": "direct exchange between the top two layers", "process": "epitaxy on Ge from the vapour, or its doping, pretreatment or contamination", "equation": "C (second layer) + Ge (top layer) → C (top layer) + Ge (second layer)", "surface": "H-covered Ge(001)-2×1: rows of dimers, eight to a cell. Each dangling bond bears H.", "series": [{"series": "direct exchange between the top two layers, as the crystal changes (dopant: C; face: (001)-2×1; cover: H)", "what_changes": "the crystal", "here": "Ge"}, {"series": "direct exchange between the top two layers, as the cover changes (dopant: C; crystal: Ge; face: (001)-2×1)", "what_changes": "the cover", "here": "H"}, {"series": "direct exchange between the top two layers, as the dopant changes (crystal: Ge; face: (001)-2×1; cover: H)", "what_changes": "the dopant", "here": "C"}], "method": {"slab": "The slab has 7 atomic layers, and was built at the bulk's r²SCAN+rVV10 lattice constants. Its lowest two layers are held, as is the underside's ending of H. The top's reconstruction and cover were chosen, and weren't tested against others. For this record DFT relaxed all but the 64 held atoms of the slab's 160 (Ge₁₁₁CH₄₈), in a periodic cell of 16.00 by 16.00 Å at 90° (2.56 nm²) that is 25 Å high.", "dft": "Plane-wave PAW DFT in our DFT code, with a cutoff of 510 eV (around which the plane waves fade out), the single k-point (0.25, 0.25), Gaussian smearing of 0.02 eV and a dipole correction. Structures were converged on r²SCAN+rVV10's own forces, to 0.03 eV/Å unless a doubt says otherwise, by our optimiser, in which a learned potential only chooses the next point. Each energy is then a single point with a search for lower electronic states, magnetic ones included. The values in HSE06-D3(BJ), rev-vdW-DF2 and RPBE are such single points on r²SCAN+rVV10's structures, and not those methods' own minima or saddles. RPBE has no dispersion term, so can put a state that dispersion binds, as it does a large adsorbed molecule, far too high.", "search": "Paths were searched with the potential PET-MAD (PET-MAD-S 1.6, learned from r²SCAN without spin), with D3(BJ) added. It relaxed 32 chains of images to 2 given ends, and found 25 paths, repeats included. 3 of the lowest paths were then tried in DFT. The record gives one that runs downhill from the gas if there is one, and otherwise the lowest, preferring those without side reactions. Each saddle has a negative curvature in DFT, and was followed down on both sides. A lower path, or another reaction altogether, may exist.", "clusters": "A value “on a cluster” is the slab's in HSE06-D3(BJ), plus the named method's less HSE06-D3(BJ)'s on CH30Ge25, which is cut from each structure around the reacting atoms, with H on its 24 cut bonds. A gas is its own cluster. Those runs are our DFT code's, all-electron and scalar-relativistic, with the functionals in x2c-TZVPPall with added diffuse functions, and with no counterpoise correction. Whatever the cluster leaves out, such as most of a molecule's binding by dispersion, stays the hybrid's. As a test of the cut, the change from r²SCAN+rVV10 to HSE06-D3(BJ) in the reaction energy differs by 0.01 eV between cluster and slab, or 2% of that value.", "zero_point_terms": "They are harmonic, from the vibrations of 10 atoms at and around the reacting bonds, with all the others held. Each is for r²SCAN+rVV10's own states, and needn't suit a method whose value is between others.", "warnings": "The optimiser's points go through the program's interface for dynamics, which can warn of a trajectory's energy whenever the search jumps to an unrelated structure. A real change of electronic state at a given structure shows against its single point, and is then listed as a doubt."}, "known_errors": ["This sort of step hasn't been checked against measurements. Where 17 of our saddles' energies from the gas were set against experiments, mostly for small molecules on silicon and metals, r²SCAN+rVV10 was off by 0.38 eV on average (70% of their mean size), and too low in 16. On the same structures the error was 0.30 eV (55%) in rev-vdW-DF2, 0.28 eV (51%) in RPBE.", "In 94 random steps of this kind, a second search with two to four times the tries found a path more than 0.1 eV lower, or one with no barrier, in 6, where barriers averaged 1.0 eV. Six slower ones hadn't ended, and neither search can find a mechanism that wasn't among its routes.", "On our structures, mostly of non-metals, VASP's single points repeated 133 of r²SCAN+rVV10's barriers to 0.008 eV on average (1% of their mean size), and 159 reaction energies to 0.012 eV (1%). A finer k-mesh moved such values by under 0.01 eV on average (under 1%), and by 0.17 eV at most.", "Energies are electronic ones, extrapolated to no smearing, with no zero-point, thermal or entropy terms and no spin–orbit coupling. They hold for this slab and coverage, and the slab's size wasn't varied for this case."], "doubts": ["Some of these results are doubtful; see the notes after them."], "reacting_bonds": {"site_and_mechanism": "the two bonded atoms swap places directly, with no adatom or vacancy to help"}, "outcome": "5 saddles were found on the path.", "values": [{"quantity": "barrier", "definition": "The energy of saddle 2 less that of the surface before the step. It's the path's largest rise from a minimum to a later saddle. In rev-vdW-DF2 and RPBE, another of the path's saddles or minima gives a larger value, which is the one given.", "eV": {"r²SCAN+rVV10": 2.69, "HSE06-D3(BJ)": 2.77, "rev-vdW-DF2": 2.63, "RPBE": 2.72, "ωB97M-V on a cluster": null}, "agreement": "The slab's 3 methods with dispersion span 0.14 eV, or 5% of r²SCAN+rVV10's value.", "zero_point_term_to_add_eV": {"r²SCAN+rVV10": -0.08}}, {"quantity": "reverse barrier", "definition": "The energy of saddle 2 less that of the path's end. It's the largest such rise on the way back from the path's end. In rev-vdW-DF2 and RPBE, another of the path's saddles or minima gives a larger value, which is the one given.", "eV": {"r²SCAN+rVV10": 3.61, "HSE06-D3(BJ)": 3.73, "rev-vdW-DF2": 3.46, "RPBE": 3.59, "ωB97M-V on a cluster": null}, "agreement": "The slab's 3 methods with dispersion span 0.27 eV, or 7% of r²SCAN+rVV10's value.", "zero_point_term_to_add_eV": {"r²SCAN+rVV10": -0.18}}, {"quantity": "reaction energy", "definition": "The energy of the path's end less that of the surface before the step. It's negative where the step releases energy. The product is the minimum in which this path ends, and may not be the lowest.", "eV": {"r²SCAN+rVV10": -0.92, "HSE06-D3(BJ)": -0.96, "rev-vdW-DF2": -0.82, "RPBE": -0.87, "ωB97M-V on a cluster": -0.9}, "agreement": "The slab's 3 methods with dispersion agree on the sign, and span 0.14 eV, or 15% of r²SCAN+rVV10's value. RPBE, without dispersion, has the same sign as r²SCAN+rVV10.", "zero_point_term_to_add_eV": {"r²SCAN+rVV10": 0.1}}], "rate_constants": {"about": "log₁₀ of rates in s⁻¹ over one saddle at one site, by harmonic transition-state theory. Each takes its method's energies, and r²SCAN+rVV10's quantum vibrations of the atoms that the zero-point terms cover, with those under 50 cm⁻¹ raised to that. The spread is that of the methods with dispersion. It isn't the whole error, since tunnelling, other paths, anharmonic motion and the other atoms' entropy are left out. None is given where a barrier is too low for the theory, or from a molecule that the method binds by under 3kT. They haven't been checked against measurements, and aren't rates of growth or etching.", "tables": [{"of": "From the surface before the step over saddle 2. In rev-vdW-DF2 and RPBE another saddle or minimum gives a larger rise, so there the step is probably slower.", "rates": [{"celsius": 300, "log10_per_second": {"r²SCAN+rVV10": -9.5, "HSE06-D3(BJ)": -10.2, "rev-vdW-DF2": -7.6, "RPBE": -8.9}, "spread_in_decades": 2.6}, {"celsius": 400, "log10_per_second": {"r²SCAN+rVV10": -6.0, "HSE06-D3(BJ)": -6.6, "rev-vdW-DF2": -4.5, "RPBE": -5.6}, "spread_in_decades": 2.1}, {"celsius": 500, "log10_per_second": {"r²SCAN+rVV10": -3.5, "HSE06-D3(BJ)": -3.9, "rev-vdW-DF2": -2.1, "RPBE": -3.0}, "spread_in_decades": 1.8}]}, {"of": "Backwards from the path's end over saddle 2. In rev-vdW-DF2 and RPBE another saddle or minimum gives a larger rise, so there the step is probably slower.", "rates": [{"celsius": 300, "log10_per_second": {"r²SCAN+rVV10": -16.5, "HSE06-D3(BJ)": -17.6, "rev-vdW-DF2": -13.9, "RPBE": -15.5}, "spread_in_decades": 3.7}, {"celsius": 400, "log10_per_second": {"r²SCAN+rVV10": -12.0, "HSE06-D3(BJ)": -12.9, "rev-vdW-DF2": -9.7, "RPBE": -11.1}, "spread_in_decades": 3.2}, {"celsius": 500, "log10_per_second": {"r²SCAN+rVV10": -8.6, "HSE06-D3(BJ)": -9.4, "rev-vdW-DF2": -6.6, "RPBE": -7.9}, "spread_in_decades": 2.8}]}]}, "notes": ["ωB97M-V on a cluster gave no energy for saddle 2. A closed shell or a doublet on the cluster can't stand for the slab's spin."], "states": {"about": "All of these are r²SCAN+rVV10's, unless a key names another method. An atom's number is its place in the cell, and a bonded neighbour is any atom within about 1.3 times the sum of the covalent radii, which at a saddle can be a mere contact. Energies count from the surface before the step, with any arriving gas far away. An imaginary wavenumber is from DFT's curvature along a direction that the optimiser's model gave, so its size is a lower limit. Stiff vibrations are the harmonic ones above 1300 cm⁻¹, of the atoms around the reacting bonds alone. Bader's charges are left out where their basins were doubtful, and on a slab with covalent bonds between like atoms, where their signs can mislead. Löwdin's are on another scale, and are too positive by the electrons that their orbitals miss, as their mean shows. Atoms' moments are Hirshfeld's. A slab's gap and edges are those of the whole thin slab at its k-points, surface states and underside included, so they aren't the material's own. Those points omit Γ, so they can overstate even the slab's gap, and serve only to compare states. The dipole is the whole cell's, and is positive where its positive end is on top.", "in_order": [{"state": "the surface before the step", "is": "a minimum", "energy_eV": 0.0, "stiff_vibrations_per_cm": [2036, 2045, 2052], "bonded_neighbours_Å": {"C23": "Ge39 2.05, Ge11 2.05, Ge7 2.05, Ge38 2.10", "Ge7": "H151 1.54, C23 2.05, Ge19 2.50, Ge8 2.52"}, "loewdin_charges_e": {"C23": -0.66, "Ge7": 0.3, "mean of all atoms": 0.03}, "gap_eV": {"r²SCAN+rVV10": 1.63, "HSE06-D3(BJ)": 2.03}, "band_edges_from_the_vacuum_eV": {"r²SCAN+rVV10": {"highest_filled": -5.11, "lowest_empty": -3.48}, "HSE06-D3(BJ)": {"highest_filled": -5.28, "lowest_empty": -3.25}}, "dipole_e_Å": 0.18}, {"state": "the path's start", "is": "a minimum", "energy_eV": 0.0}, {"state": "saddle 1", "is": "a saddle", "energy_eV": 1.35, "imaginary_wavenumber_per_cm": 582, "stiff_vibrations_per_cm": [1765, 2032, 2047], "bonded_neighbours_Å": {"C23": "Ge39 2.04, Ge7 2.06, Ge11 2.06, Ge38 2.09", "Ge7": "H151 1.59, C23 2.06, Ge8 2.54, Ge19 2.94"}, "loewdin_charges_e": {"C23": -0.67, "Ge7": 0.19, "mean of all atoms": 0.03}, "gap_eV": {"r²SCAN+rVV10": 1.49, "HSE06-D3(BJ)": 1.84}, "dipole_e_Å": 0.16}, {"state": "intermediate 1", "is": "a minimum", "energy_eV": 1.07, "other_bonds_since_the_reactants": "Ge19–H151 formed, and Ge7–Ge19 parted"}, {"state": "saddle 2", "is": "a saddle", "energy_eV": 2.69, "imaginary_wavenumber_per_cm": 110, "stiff_vibrations_per_cm": [1603, 1931, 2038], "bonded_neighbours_Å": {"C23": "Ge7 1.89, Ge39 1.96, Ge11 1.98", "Ge7": "C23 1.89, Ge38 2.58"}, "loewdin_charges_e": {"C23": -0.61, "Ge7": 0.35, "mean of all atoms": 0.03}, "moments_muB": {"cell": 0.0, "Ge8": -0.27, "C23": 0.22}, "gap_eV": {"r²SCAN+rVV10": 0.6, "HSE06-D3(BJ)": 0.87}, "dipole_e_Å": 0.15, "other_bonds_since_the_reactants": "Ge7–Ge38 and Ge19–H151 formed, and Ge7–Ge8, Ge7–Ge19, Ge7–H151 and C23–Ge38 parted"}, {"state": "intermediate 2", "is": "a minimum", "energy_eV": 2.06, "other_bonds_since_the_reactants": "Ge7–Ge38, Ge8–C23 and Ge19–H151 formed, and Ge7–Ge8, Ge7–Ge19, Ge7–H151 and C23–Ge38 parted"}, {"state": "saddle 3", "is": "a saddle", "energy_eV": 2.53, "imaginary_wavenumber_per_cm": 58, "stiff_vibrations_per_cm": [2006, 2014, 2037], "bonded_neighbours_Å": {"C23": "Ge7 1.92, Ge39 1.97, Ge8 2.00", "Ge7": "C23 1.92, Ge38 2.58, Ge11 2.63"}, "loewdin_charges_e": {"C23": -0.53, "Ge7": 0.17, "mean of all atoms": 0.03}, "gap_eV": {"r²SCAN+rVV10": 0.71, "HSE06-D3(BJ)": 1.09}, "dipole_e_Å": 0.17, "other_bonds_since_the_reactants": "Ge7–Ge11, Ge7–Ge38, Ge8–C23 and Ge19–H151 formed, and Ge7–Ge8, Ge7–Ge19, Ge7–H151, Ge11–C23 and C23–Ge38 parted"}, {"state": "intermediate 3", "is": "a minimum", "energy_eV": 2.38, "other_bonds_since_the_reactants": "Ge7–Ge11, Ge7–Ge38, Ge8–C23 and Ge19–H151 formed, and Ge7–Ge8, Ge7–Ge19, Ge7–H151, Ge11–C23 and C23–Ge38 parted"}, {"state": "saddle 4", "is": "a saddle", "energy_eV": 2.65, "imaginary_wavenumber_per_cm": 628, "stiff_vibrations_per_cm": [1688, 2020, 2046], "bonded_neighbours_Å": {"C23": "Ge7 1.86, Ge8 1.96, Ge39 2.14", "Ge7": "C23 1.86, Ge11 2.44, Ge38 2.54, Ge39 2.69"}, "loewdin_charges_e": {"C23": -0.71, "Ge7": 0.37, "mean of all atoms": 0.03}, "gap_eV": {"r²SCAN+rVV10": 0.93, "HSE06-D3(BJ)": 1.36}, "dipole_e_Å": 0.23, "other_bonds_since_the_reactants": "Ge7–Ge11, Ge7–Ge38, Ge8–C23 and Ge19–H151 formed, and Ge7–Ge8, Ge7–Ge19, Ge7–H151, Ge11–C23 and C23–Ge38 parted"}, {"state": "intermediate 4", "is": "a minimum", "energy_eV": 0.14, "other_bonds_since_the_reactants": "Ge7–Ge11, Ge7–Ge38, Ge7–Ge39, Ge8–C23, Ge19–C23 and C23–H151 formed, and Ge7–Ge8, Ge7–Ge19, Ge7–H151, Ge11–C23, C23–Ge38 and C23–Ge39 parted"}, {"state": "saddle 5", "is": "a saddle", "energy_eV": 1.8, "imaginary_wavenumber_per_cm": 749, "stiff_vibrations_per_cm": [2053, 2057, 2485], "bonded_neighbours_Å": {"C23": "H151 1.14, Ge8 1.96, Ge7 1.96", "Ge7": "C23 1.96, Ge39 2.44, Ge11 2.47, Ge38 2.53"}, "loewdin_charges_e": {"C23": -0.75, "Ge7": 0.31, "mean of all atoms": 0.03}, "gap_eV": {"r²SCAN+rVV10": 0.66, "HSE06-D3(BJ)": 1.13}, "dipole_e_Å": 0.04, "other_bonds_since_the_reactants": "Ge7–Ge11, Ge7–Ge38, Ge7–Ge39, Ge8–C23, Ge19–H151 and C23–H151 formed, and Ge7–Ge8, Ge7–Ge19, Ge7–H151, Ge11–C23, C23–Ge38 and C23–Ge39 parted"}, {"state": "the path's end", "is": "a minimum", "energy_eV": -0.92, "stiff_vibrations_per_cm": [2038, 2043, 3039], "bonded_neighbours_Å": {"C23": "H151 1.10, Ge19 2.05, Ge7 2.05, Ge8 2.06", "Ge7": "C23 2.05, Ge39 2.43, Ge11 2.51, Ge38 2.51"}, "loewdin_charges_e": {"C23": -0.68, "Ge7": 0.25, "mean of all atoms": 0.03}, "gap_eV": {"r²SCAN+rVV10": 1.75, "HSE06-D3(BJ)": 2.15}, "dipole_e_Å": 0.23, "other_bonds_since_the_reactants": "Ge7–Ge11, Ge7–Ge38, Ge7–Ge39, Ge8–C23, Ge19–C23 and C23–H151 formed, and Ge7–Ge8, Ge7–Ge19, Ge7–H151, Ge11–C23, C23–Ge38 and C23–Ge39 parted"}]}, "structures": {"about": "Positions in Å of the reacting groups and the atoms that hold them, with the vacuum along +z. The slab is periodic in its plane, so two bonded atoms may be printed a cell apart. The minima and saddles are r²SCAN+rVV10's.", "the path's start": "Ge7 8.61 4.35 14.96; Ge8 11.10 4.08 15.25; Ge11 8.61 7.65 14.96; Ge19 8.07 2.10 14.01; C23 8.25 6.00 13.78; Ge38 6.37 6.00 12.85; Ge39 9.86 6.00 12.52; H151 7.93 4.60 16.32", "saddle 1": "Ge7 8.61 4.67 15.27; Ge8 11.06 4.03 15.26; Ge11 8.58 7.73 14.94; Ge19 8.11 2.06 14.01; C23 8.22 6.05 13.79; Ge38 6.36 6.01 12.86; Ge39 9.83 6.00 12.54; H151 7.52 3.52 15.41", "saddle 2": "Ge7 7.37 5.21 14.83; Ge8 11.20 4.22 15.37; Ge11 9.07 7.82 15.22; Ge19 8.03 1.89 13.94; C23 8.89 6.14 14.20; Ge38 5.97 5.92 12.79; Ge39 10.12 6.03 12.68; H151 7.95 3.27 14.77", "saddle 3": "Ge7 7.63 5.70 14.95; Ge8 10.93 4.38 15.09; Ge11 8.98 7.91 15.40; Ge19 7.99 1.86 14.02; C23 9.38 5.33 14.24; Ge38 6.15 6.02 12.86; Ge39 10.23 5.92 12.57; H151 8.00 3.05 15.00", "saddle 4": "Ge7 8.08 6.13 14.35; Ge8 10.99 4.26 15.17; Ge11 8.81 8.18 15.43; Ge19 8.04 1.91 14.03; C23 9.32 4.75 14.27; Ge38 6.08 6.00 12.79; Ge39 10.10 5.83 12.60; H151 8.32 3.35 14.63", "saddle 5": "Ge7 8.27 5.86 14.17; Ge8 10.80 4.10 15.28; Ge11 8.79 7.95 15.37; Ge19 8.07 1.73 13.84; C23 8.84 4.27 15.16; Ge38 6.09 5.96 12.87; Ge39 10.02 6.07 12.48; H151 8.45 3.51 14.40", "the path's end": "Ge7 8.22 5.75 14.04; Ge8 10.86 4.00 15.17; Ge11 8.74 7.85 15.32; Ge19 8.22 2.25 14.04; C23 8.81 4.00 14.92; Ge38 6.04 5.95 12.81; Ge39 10.02 6.01 12.43; H151 8.42 4.00 15.95"}, "notes_on_the_results": {"doubts": ["A lower electronic state turned up at intermediate 3, and was relaxed there. The path itself was followed in a higher one.", "The single point of saddle 2 has a force of 0.21 eV/Å, where the run that made its structure had 0.02. That run had no spin, and the single point has moments."]}, "run_times": ["r²SCAN+rVV10 relaxation in our DFT code, with the learned potential PET-MAD choosing the steps, 5 runs (160 atoms): 133 to 645 s each on 16 vCPUs (AMD EPYC).", "r²SCAN+rVV10 single point in our DFT code, with a search for lower electronic states, 22 runs (160 atoms): 194 to 1,365 s each on 16 vCPUs (AMD EPYC, Intel Xeon).", "search for the step's paths with the learned potential PET-MAD and D3(BJ) (160 atoms): 9,571 s on 16 vCPUs (AMD EPYC).", "r²SCAN+rVV10 search for saddles and their ends in our DFT code, with the learned potential PET-MAD choosing the steps, 2 runs (160 atoms): 8,998 to 16,891 s each on 16 vCPUs (AMD EPYC).", "rev-vdW-DF2 single point in our DFT code, with a search for lower electronic states (160 atoms): 219 s on 16 vCPUs (AMD EPYC).", "RPBE single point in our DFT code, with a search for lower electronic states (160 atoms): 225 s on 16 vCPUs (Intel Xeon).", "HSE06-D3(BJ) single point in our DFT code, with a search for lower electronic states (160 atoms): 41 s on one H200.", "rev-vdW-DF2 single points on 6 structures in our DFT code, with a search for lower electronic states (160 atoms): 2,008 s on 16 vCPUs (Intel Xeon).", "RPBE single points on 6 structures in our DFT code, with a search for lower electronic states (160 atoms): 1,914 s on 16 vCPUs (AMD EPYC).", "HSE06-D3(BJ) single points on 6 structures in our DFT code, with a search for lower electronic states (160 atoms): 255 s on one H200.", "r²SCAN+rVV10 force constants by finite differences in our DFT code, 7 runs (160 atoms): 1,865 to 2,726 s each on 16 vCPUs (AMD EPYC, Intel Xeon).", "single points of a molecule or a capped cluster in HSE06-D3(BJ), ωB97M-V, r²SCAN+rVV10, in a triple-zeta basis, in our DFT code, 6 runs (56 atoms): 168 to 242 s each on 16 vCPUs (AMD EPYC)."]}